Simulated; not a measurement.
{"material": "P6₃/mmc Nb₄AlC₃(0001) on Fm-3m ZrN(100)", "family": "joints between two conductors", "design": {"substrate": "ZrN", "film": "Nb4AlC3", "fit": 1}, "method": "One abrupt interface between two stoichiometric slabs in vacuum, at 0 K, with the film strained to the substrate. Indices are on the axes of each space group's standard setting. Each crystal was relaxed beforehand in r²SCAN+rVV10 in VASP. The learned potential PET-MAD ranked its faces and endings, and with D3 chose the arrangement, and but for magnetic metals and some other magnets set the film's thinning and inner displacements and each slab's far face, which DFT holds as they are. r²SCAN+rVV10 in our DFT code (PAW, 480 eV, dipole correction) relaxed up to 6 Å on each side of the interface, and the same atoms of each slab alone, for up to three pairs of endings. The values are those of the pair with the highest work of separation less the cost of its two cuts, which is the potential's less what the bare slabs gain in DFT.", "check_against_measurements": {"summary": "The works were compared with published values for 30 pairs. The 6 pairs of solid elements, whose values rest on estimated surface energies, were 0.27 J/m² off (root mean square), but the 24 of a metal on a carbide, nitride or boride, mostly measured as liquid drops and then raised by 28% (the median by which the solid metals' calculated surface energies exceed their liquids' measured surface tensions), were 1.3 J/m² too high on average, and their differences hardly beat predicting none (1.15 against 1.26 J/m²). The work functions of 41 faces, nearly all of elements, were 0.31 eV off, and 0.11 eV too low on average. Works between other compounds, and the distance, are unchecked. About a fifth of the library was added after this comparison: most of its magnets, ordered alloys and semimetals, every crystal of over 24 atoms, and those with Pr, Nd or a noble gas.", "properties": {"work of separation": {"bar": "missed, with an error in a change of 1.18 J/m², against a bar of 0.45 and 1.44 for predicting no change", "least_change_taken_as_resolved": "1.45 J/m²"}, "contact potential": {"bar": "missed, with an error in a change of 0.41 eV, against a bar of 0.30 and 0.82 for predicting no change", "least_change_taken_as_resolved": "0.45 eV"}}}, "warnings": ["Nothing tests how far the two crystals would react in time, or whether this interface could be grown. Other faces, endings or oxygen contents can give very different values."], "substrate": {"formula": "ZrN", "space_group": "Fm-3m", "lattice_lengths_A": [4.58, 4.58, 4.58], "face": "(100)", "cells_in_the_ending": 1, "outer_planes_before_relaxing": "ZrN, ZrN at 2.3 Å", "on_the_relaxed_bare_face": "each element's outermost atom lies at a depth of 0.0 Å for N and 0.2 Å for Zr", "bare_work_function_eV": 2.19}, "film": {"formula": "Nb4AlC3", "space_group": "P6_3/mmc", "lattice_lengths_A": [3.135, 3.135, 24.262], "face": "(0001)", "cells_in_the_ending": 1, "outer_planes_before_relaxing": "Nb, C at 1.2 Å, Nb at 2.5 Å", "on_the_relaxed_bare_face": "each element's outermost atom lies at a depth of 0.0 Å for Nb, 1.1 Å for C and 9.7 Å for Al", "note": "The lattice lengths are the unstrained crystal's, and the bare levels the strained film's.", "bare_work_function_eV": 4.57}, "fit": "6 cells of Nb₄AlC₃(0001) on 5 of ZrN(100), with [11-20] along [011], in 52.4 Å² and 108 atoms; the film is strained by +3.3% and −0.6% in the plane and −0.9% along its normal", "values": {"work_of_separation_J_per_m2": 2.42, "shortest_distance_across_A": 2.55, "contact_potential_eV": 2.38}, "standard_errors": {}, "definitions": {"work_of_separation_J_per_m2": "The energy to part the interface into two relaxed slabs, with the film still strained.", "shortest_distance_across_A": "The shortest distance between an atom of the substrate and one of the film.", "contact_potential_eV": "The film's work function less the substrate's, on the bare faces that join."}, "search": ["the learned potential PET-MAD, with D3's dispersion, relaxed 32 placings of 2 pairs of endings, and has a work of separation of 2.65 J/m² for this one", "ZrN ends, before relaxing and in one cell of its face, in ZrN, ZrN at 2.3 Å", "Nb₄AlC₃ ends, before relaxing and in one cell of its face, in Nb, C at 1.2 Å, Nb at 2.5 Å"], "other_endings": ["in the same DFT with Nb₄AlC₃ ending in Al, Nb at 2.3 Å, which ranks 0.48 J/m² behind: contact potential +2.09 eV and work of separation 2.00 J/m², with a bare work function of 4.27 eV for Nb₄AlC₃ and Al–N nearest across (its joined cell's furthest atom, of Al, moved 0.63 Å)"], "bonding": "shortest distance across 2.55 Å (Nb–N, the film's atom first); contacts within 1.17 times their covalent radii and 0.7 Å of both atoms' shortest: Nb–N 5.7 per nm² at 2.55–2.69 Å, Nb–Zr 21.0 per nm² at 2.85–3.52 Å", "structure": {"cell_A": [[3.239, 0.0, 0.0], [0.0, 16.193, 0.0], [0.0, 0.0, 38.4]], "symbols": "Zr N Zr N Zr N Zr N Zr N Zr N Zr N Zr N Zr N Zr N Zr N Zr N Zr N Zr N Zr N Zr N Zr N Zr N Zr N Zr N Zr N Zr N Zr N Zr N Zr N Zr N Zr N Zr N Zr N Zr N Al Nb C Nb C Nb C Nb Al Nb C Nb C Nb C Nb Al Nb C Nb C Nb C Nb Al Nb C Nb C Nb C Nb Al Nb C Nb C Nb C Nb Al Nb C Nb C Nb C Nb", "substrate_atoms": 60, "positions_from_the_learned_potential_A": [[1.62, 1.62, 7.51], [0.0, 3.24, 7.31], [3.24, 16.19, 9.7], [1.62, 1.62, 9.67], [1.62, 1.62, 11.98], [3.24, -0.0, 11.98], [0.0, 0.0, 14.27], [1.62, 1.62, 14.27], [1.64, 1.61, 16.54], [0.01, 16.19, 16.54], [0.03, 16.15, 18.79], [1.68, 1.53, 18.84], [1.62, 4.86, 7.51], [0.0, 6.48, 7.31], [3.24, 3.24, 9.7], [1.62, 4.86, 9.67], [1.62, 4.86, 11.98], [3.24, 3.24, 11.98], [-0.0, 3.24, 14.27], [1.62, 4.86, 14.27], [1.61, 4.86, 16.6], [0.0, 3.23, 16.56], [3.17, 3.16, 18.81], [1.57, 4.76, 18.91], [1.62, 8.1, 7.51], [0.0, 9.72, 7.31], [3.24, 6.48, 9.7], [1.62, 8.1, 9.67], [1.62, 8.1, 11.98], [3.24, 6.48, 11.98], [-0.0, 6.48, 14.27], [1.62, 8.1, 14.27], [1.61, 8.09, 16.59], [3.23, 6.48, 16.64], [0.15, 6.48, 18.97], [1.56, 8.2, 18.89], [1.62, 11.34, 7.51], [0.0, 12.96, 7.31], [3.24, 9.71, 9.7], [1.62, 11.33, 9.67], [1.62, 11.34, 11.98], [3.24, 9.72, 11.98], [-0.0, 9.72, 14.27], [1.62, 11.34, 14.27], [1.63, 11.35, 16.54], [3.24, 9.72, 16.56], [3.14, 9.79, 18.82], [1.67, 11.43, 18.84], [1.62, 14.57, 7.51], [0.0, 0.0, 7.31], [3.24, 12.95, 9.7], [1.62, 14.57, 9.67], [1.62, 14.57, 11.98], [3.24, 12.95, 11.98], [-0.0, 12.95, 14.27], [1.62, 14.57, 14.27], [1.61, 14.57, 16.52], [0.0, 12.96, 16.54], [0.04, 13.0, 18.79], [1.6, 14.57, 18.82], [2.63, 8.37, 31.09], [1.0, 9.25, 28.9], [1.0, 7.44, 27.74], [2.62, 8.34, 26.45], [1.0, 9.26, 25.16], [1.02, 7.44, 23.95], [2.67, 8.31, 22.62], [1.08, 9.0, 21.34], [1.01, 5.68, 31.09], [2.62, 6.55, 28.9], [2.62, 4.74, 27.74], [1.0, 5.64, 26.45], [2.63, 6.51, 25.18], [2.62, 4.64, 23.9], [0.98, 5.6, 22.72], [2.59, 6.48, 21.66], [2.63, 2.98, 31.09], [1.0, 3.85, 28.9], [1.0, 2.05, 27.74], [2.62, 2.94, 26.45], [1.0, 3.77, 25.17], [0.99, 2.0, 23.77], [2.66, 2.96, 22.49], [1.09, 3.98, 21.35], [1.01, 0.28, 31.09], [2.62, 1.16, 28.9], [2.62, 15.54, 27.74], [1.0, 0.24, 26.45], [2.62, 1.1, 25.1], [2.63, 15.5, 23.7], [0.94, 0.23, 22.39], [2.48, 1.23, 21.27], [2.63, 13.77, 31.09], [1.0, 14.65, 28.9], [1.0, 12.84, 27.74], [2.62, 13.73, 26.45], [1.0, 14.62, 25.08], [0.98, 12.82, 23.73], [2.67, 13.66, 22.39], [1.15, 14.58, 21.18], [1.01, 11.07, 31.09], [2.62, 11.95, 28.9], [2.62, 10.14, 27.74], [1.0, 11.03, 26.45], [2.63, 11.95, 25.11], [2.62, 10.13, 23.8], [0.94, 10.92, 22.43], [2.51, 11.75, 21.28]], "relaxed_positions_A": [[1.62, 1.62, 7.51], [0.0, 3.24, 7.31], [3.24, 16.19, 9.7], [1.62, 1.62, 9.67], [1.62, 1.62, 11.98], [3.24, 0.0, 11.98], [0.0, 0.0, 14.27], [1.62, 1.62, 14.27], [1.64, 1.61, 16.52], [0.01, 16.19, 16.57], [0.03, 16.16, 18.81], [1.69, 1.54, 18.83], [1.62, 4.86, 7.51], [0.0, 6.48, 7.31], [3.24, 3.24, 9.7], [1.62, 4.86, 9.67], [1.62, 4.86, 11.98], [3.24, 3.24, 11.98], [0.0, 3.24, 14.27], [1.62, 4.86, 14.27], [1.62, 4.87, 16.56], [0.01, 3.24, 16.59], [3.17, 3.17, 18.84], [1.58, 4.75, 18.85], [1.62, 8.1, 7.51], [0.0, 9.72, 7.31], [3.24, 6.48, 9.7], [1.62, 8.1, 9.67], [1.62, 8.1, 11.98], [3.24, 6.48, 11.98], [0.0, 6.48, 14.27], [1.62, 8.1, 14.27], [1.62, 8.09, 16.56], [3.24, 6.48, 16.62], [0.18, 6.48, 18.97], [1.58, 8.2, 18.85], [1.62, 11.34, 7.51], [0.0, 12.96, 7.31], [3.24, 9.71, 9.7], [1.62, 11.33, 9.67], [1.62, 11.34, 11.98], [3.24, 9.72, 11.98], [0.0, 9.72, 14.27], [1.62, 11.34, 14.27], [1.63, 11.34, 16.52], [3.24, 9.72, 16.6], [3.17, 9.78, 18.86], [1.69, 11.41, 18.82], [1.62, 14.57, 7.51], [0.0, 0.0, 7.31], [3.24, 12.95, 9.7], [1.62, 14.57, 9.67], [1.62, 14.57, 11.98], [3.24, 12.95, 11.98], [0.0, 12.95, 14.27], [1.62, 14.57, 14.27], [1.62, 14.57, 16.51], [0.01, 12.96, 16.58], [0.03, 12.99, 18.81], [1.58, 14.57, 18.85], [2.52, 8.36, 31.19], [0.9, 9.24, 29.0], [0.9, 7.43, 27.85], [2.52, 8.32, 26.55], [0.89, 9.24, 25.26], [0.9, 7.42, 24.0], [2.57, 8.29, 22.71], [0.97, 9.07, 21.5], [0.9, 5.66, 31.19], [2.52, 6.54, 29.0], [2.51, 4.73, 27.85], [0.9, 5.62, 26.55], [2.52, 6.51, 25.28], [2.52, 4.69, 23.97], [0.88, 5.6, 22.76], [2.5, 6.49, 21.67], [2.52, 2.96, 31.19], [0.9, 3.84, 29.0], [0.9, 2.03, 27.85], [2.52, 2.92, 26.55], [0.89, 3.79, 25.26], [0.88, 2.0, 23.87], [2.54, 2.95, 22.61], [0.97, 3.92, 21.48], [0.9, 0.26, 31.19], [2.52, 1.14, 29.0], [2.51, 15.52, 27.85], [0.9, 0.22, 26.55], [2.52, 1.1, 25.21], [2.53, 15.5, 23.82], [0.85, 0.22, 22.52], [2.39, 1.2, 21.38], [2.52, 13.76, 31.19], [0.9, 14.63, 29.0], [0.9, 12.83, 27.85], [2.52, 13.72, 26.55], [0.89, 14.61, 25.19], [0.88, 12.81, 23.83], [2.55, 13.67, 22.52], [1.01, 14.58, 21.33], [0.9, 11.06, 31.19], [2.52, 11.94, 29.0], [2.51, 10.13, 27.85], [0.9, 11.02, 26.55], [2.52, 11.93, 25.22], [2.52, 10.11, 23.9], [0.84, 10.94, 22.58], [2.4, 11.78, 21.39]], "largest_force_eV_per_A": 0.051}, "run_times": ["structure search with the learned potential PET-MAD and D3 (108 atoms): 148 s on 16 vCPUs (AMD EPYC).", "r²SCAN+rVV10 relaxation of a slab in our DFT code, 5 runs (48 to 108 atoms): 48 to 1,126 s each on 16 vCPUs (Intel Xeon).", "r²SCAN+rVV10 single point of a slab in our DFT code, 5 runs (48 to 108 atoms): 20 to 470 s each on 16 vCPUs (Intel Xeon)."]}